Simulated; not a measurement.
{"formula": "Zr2Cu2In", "space_group": "P4_2/mnm", "property": "shifts of the vibrations at Γ with pressure", "method": {"name": "harmonic modes at Γ, from force constants by displacements in r²SCAN, in cells with 2% less and more volume, with the shape and atoms relaxed, in the same magnetic order", "program": "The DFT code, with our own scripts for the modes and their slopes", "known_error": "In our only test on a metal, Sb, the slope was nearly twice the measured one, while in 14 insulators without moments, half of 62 measured slopes, all under 10 cm⁻¹ per GPa, were met within 0.4."}, "notes": ["A Grüneisen parameter is −d ln ν/d ln V, and a slope is that times the frequency over the bulk modulus, both at zero pressure and 0 K.", "In our tests, two codes' Grüneisen parameters differed by up to 0.15 for lines above 170 cm⁻¹, and mostly by up to 0.4 for those from 90 to 150, and none under 90 was compared. For a line near 90 cm⁻¹ that pressure softens fast, they were −5.9 and −4.4.", "In our tests on 20 non-magnetic metals in r²SCAN, 1.5 times the k-points along each axis changed the highest line's Grüneisen parameter by 3% or less in 18, and by 10 and 14% in the other two.", "The k-points can move a metal's low modes far: in our tests a denser mesh raised one by half in one metal, and made a large imaginary one real in another."], "caution": "Some of these results are doubtful; see the notes after them.", "values": {"highest_mode_slope_cm-1_per_GPa": 3.5, "highest_mode_gruneisen_parameter": 1.78, "least_gruneisen_parameter_of_modes_from_50_cm-1": 1.1, "modes": [{"frequency_cm-1": 75, "symmetry": "B1g", "allowed_in": "Raman", "gruneisen_parameter": 1.2, "slope_cm-1_per_GPa": 0.7, "kinetic_energy_and_motion": "In 71%, Zr 26%"}, {"frequency_cm-1": 94, "symmetry": "A1u", "allowed_in": "neither Raman nor infrared", "gruneisen_parameter": 1.7, "slope_cm-1_per_GPa": 1.3, "kinetic_energy_and_motion": "In 100%"}, {"frequency_cm-1": 98, "symmetry": "A1g", "allowed_in": "Raman", "gruneisen_parameter": 2.0, "slope_cm-1_per_GPa": 1.6, "kinetic_energy_and_motion": "Cu 53%, Zr 47%"}, {"frequency_cm-1": 98, "symmetry": "Eu", "allowed_in": "infrared", "gruneisen_parameter": 1.8, "slope_cm-1_per_GPa": 1.5, "kinetic_energy_and_motion": "In 56%, Zr 29%, Cu 15%"}, {"frequency_cm-1": 102, "symmetry": "Eg", "allowed_in": "Raman", "gruneisen_parameter": 1.7, "slope_cm-1_per_GPa": 1.4, "kinetic_energy_and_motion": "In 43%, Zr 39%, Cu 18%"}, {"frequency_cm-1": 105, "symmetry": "A2u", "allowed_in": "infrared", "gruneisen_parameter": 1.6, "slope_cm-1_per_GPa": 1.4, "kinetic_energy_and_motion": "In 70%, Cu 21%"}, {"frequency_cm-1": 109, "symmetry": "B2g", "allowed_in": "Raman", "gruneisen_parameter": 2.0, "slope_cm-1_per_GPa": 1.8, "kinetic_energy_and_motion": "In 96%"}, {"frequency_cm-1": 112, "symmetry": "Eu", "allowed_in": "infrared", "gruneisen_parameter": 2.2, "slope_cm-1_per_GPa": 2.1, "kinetic_energy_and_motion": "Zr 54%, Cu 43%"}, {"frequency_cm-1": 115, "symmetry": "Eg", "allowed_in": "Raman", "gruneisen_parameter": 1.8, "slope_cm-1_per_GPa": 1.7, "kinetic_energy_and_motion": "Zr 57%, Cu 28%"}, {"frequency_cm-1": 120, "symmetry": "B1g", "allowed_in": "Raman", "gruneisen_parameter": 1.6, "slope_cm-1_per_GPa": 1.6, "kinetic_energy_and_motion": "Zr 54%, Cu 43%"}, {"frequency_cm-1": 122, "symmetry": "Eu", "allowed_in": "infrared", "gruneisen_parameter": 1.5, "slope_cm-1_per_GPa": 1.5, "kinetic_energy_and_motion": "Zr 82%, Cu 17%"}, {"frequency_cm-1": 123, "symmetry": "Eg", "allowed_in": "Raman", "gruneisen_parameter": 1.6, "slope_cm-1_per_GPa": 1.6, "kinetic_energy_and_motion": "In 84%, Cu 15%"}, {"frequency_cm-1": 127, "symmetry": "A2g", "allowed_in": "neither Raman nor infrared", "gruneisen_parameter": 1.2, "slope_cm-1_per_GPa": 1.3, "kinetic_energy_and_motion": "Zr 55%, Cu 45%"}, {"frequency_cm-1": 129, "symmetry": "B1u", "allowed_in": "neither Raman nor infrared", "gruneisen_parameter": 1.6, "slope_cm-1_per_GPa": 1.7, "kinetic_energy_and_motion": "Zr 56%, Cu 44%"}, {"frequency_cm-1": 132, "symmetry": "A1g", "allowed_in": "Raman", "gruneisen_parameter": 1.1, "slope_cm-1_per_GPa": 1.2, "kinetic_energy_and_motion": "Zr 63%, Cu 37%"}, {"frequency_cm-1": 133, "symmetry": "Eu", "allowed_in": "infrared", "gruneisen_parameter": 1.7, "slope_cm-1_per_GPa": 1.9, "kinetic_energy_and_motion": "In 74%"}, {"frequency_cm-1": 138, "symmetry": "Eg", "allowed_in": "Raman", "gruneisen_parameter": 1.4, "slope_cm-1_per_GPa": 1.6, "kinetic_energy_and_motion": "Cu 50%, In 37%"}, {"frequency_cm-1": 140, "symmetry": "A2g", "allowed_in": "neither Raman nor infrared", "gruneisen_parameter": 1.4, "slope_cm-1_per_GPa": 1.6, "kinetic_energy_and_motion": "Zr 96%"}, {"frequency_cm-1": 146, "symmetry": "A2u", "allowed_in": "infrared", "gruneisen_parameter": 1.8, "slope_cm-1_per_GPa": 2.2, "kinetic_energy_and_motion": "Zr 73%, Cu 25%"}, {"frequency_cm-1": 153, "symmetry": "B1u", "allowed_in": "neither Raman nor infrared", "gruneisen_parameter": 1.5, "slope_cm-1_per_GPa": 1.9, "kinetic_energy_and_motion": "Zr 53%, Cu 47%"}, {"frequency_cm-1": 157, "symmetry": "Eg", "allowed_in": "Raman", "gruneisen_parameter": 1.9, "slope_cm-1_per_GPa": 2.5, "kinetic_energy_and_motion": "Cu 67%, Zr 32%"}, {"frequency_cm-1": 160, "symmetry": "B2g", "allowed_in": "Raman", "gruneisen_parameter": 1.9, "slope_cm-1_per_GPa": 2.5, "kinetic_energy_and_motion": "Zr 52%, Cu 45%"}, {"frequency_cm-1": 160, "symmetry": "A1u", "allowed_in": "neither Raman nor infrared", "gruneisen_parameter": 1.5, "slope_cm-1_per_GPa": 1.9, "kinetic_energy_and_motion": "Cu 100%"}, {"frequency_cm-1": 165, "symmetry": "B1g", "allowed_in": "Raman", "gruneisen_parameter": 1.8, "slope_cm-1_per_GPa": 2.4, "kinetic_energy_and_motion": "Zr 61%, Cu 23%, In 17%"}, {"frequency_cm-1": 165, "symmetry": "Eg", "allowed_in": "Raman", "gruneisen_parameter": 1.7, "slope_cm-1_per_GPa": 2.2, "kinetic_energy_and_motion": "Cu 89%"}, {"frequency_cm-1": 166, "symmetry": "Eu", "allowed_in": "infrared", "gruneisen_parameter": 1.9, "slope_cm-1_per_GPa": 2.6, "kinetic_energy_and_motion": "Cu 54%, Zr 25%, In 20%"}, {"frequency_cm-1": 166, "symmetry": "B2u", "allowed_in": "neither Raman nor infrared", "gruneisen_parameter": 1.5, "slope_cm-1_per_GPa": 2.0, "kinetic_energy_and_motion": "Cu 100%"}, {"frequency_cm-1": 173, "symmetry": "B2g", "allowed_in": "Raman", "gruneisen_parameter": 1.89, "slope_cm-1_per_GPa": 2.7, "kinetic_energy_and_motion": "Cu 71%, Zr 29%"}, {"frequency_cm-1": 185, "symmetry": "A2u", "allowed_in": "infrared", "gruneisen_parameter": 1.99, "slope_cm-1_per_GPa": 3.0, "kinetic_energy_and_motion": "Cu 49%, Zr 49%"}, {"frequency_cm-1": 189, "symmetry": "A2g", "allowed_in": "neither Raman nor infrared", "gruneisen_parameter": 1.72, "slope_cm-1_per_GPa": 2.7, "kinetic_energy_and_motion": "Cu 51%, Zr 49%"}, {"frequency_cm-1": 189, "symmetry": "B1u", "allowed_in": "neither Raman nor infrared", "gruneisen_parameter": 2.05, "slope_cm-1_per_GPa": 3.2, "kinetic_energy_and_motion": "Zr 91%"}, {"frequency_cm-1": 191, "symmetry": "Eu", "allowed_in": "infrared", "gruneisen_parameter": 1.67, "slope_cm-1_per_GPa": 2.6, "kinetic_energy_and_motion": "Zr 53%, Cu 32%, In 15%"}, {"frequency_cm-1": 195, "symmetry": "Eu", "allowed_in": "infrared", "gruneisen_parameter": 2.08, "slope_cm-1_per_GPa": 3.3, "kinetic_energy_and_motion": "Zr 50%, Cu 48%"}, {"frequency_cm-1": 196, "symmetry": "B1g", "allowed_in": "Raman", "gruneisen_parameter": 1.73, "slope_cm-1_per_GPa": 2.8, "kinetic_energy_and_motion": "Zr 59%, Cu 32%"}, {"frequency_cm-1": 197, "symmetry": "B2g", "allowed_in": "Raman", "gruneisen_parameter": 1.63, "slope_cm-1_per_GPa": 2.6, "kinetic_energy_and_motion": "Zr 93%"}, {"frequency_cm-1": 207, "symmetry": "Eu", "allowed_in": "infrared", "gruneisen_parameter": 1.83, "slope_cm-1_per_GPa": 3.1, "kinetic_energy_and_motion": "Zr 51%, Cu 46%"}, {"frequency_cm-1": 211, "symmetry": "Eg", "allowed_in": "Raman", "gruneisen_parameter": 2.07, "slope_cm-1_per_GPa": 3.6, "kinetic_energy_and_motion": "Zr 56%, Cu 34%"}, {"frequency_cm-1": 219, "symmetry": "B1u", "allowed_in": "neither Raman nor infrared", "gruneisen_parameter": 1.66, "slope_cm-1_per_GPa": 3.0, "kinetic_energy_and_motion": "Cu 99%"}, {"frequency_cm-1": 221, "symmetry": "A1g", "allowed_in": "Raman", "gruneisen_parameter": 2.07, "slope_cm-1_per_GPa": 3.8, "kinetic_energy_and_motion": "Zr 56%, Cu 44%"}, {"frequency_cm-1": 233, "symmetry": "B2g", "allowed_in": "Raman", "gruneisen_parameter": 1.63, "slope_cm-1_per_GPa": 3.1, "kinetic_energy_and_motion": "Cu 77%, Zr 23%"}, {"frequency_cm-1": 235, "symmetry": "A2u", "allowed_in": "infrared", "gruneisen_parameter": 1.83, "slope_cm-1_per_GPa": 3.5, "kinetic_energy_and_motion": "Cu 75%, Zr 25%"}, {"frequency_cm-1": 244, "symmetry": "A1g", "allowed_in": "Raman", "gruneisen_parameter": 1.78, "slope_cm-1_per_GPa": 3.5, "kinetic_energy_and_motion": "Cu 66%, Zr 34%"}], "bulk_modulus_GPa": 122, "percent_change_of_axes_for_1_percent_of_volume": {"a": 0.33, "c": 0.34}}, "structure": {"cell": {"a": 7.221, "c": 6.842}, "sites": [["Zr", "4f", 0.1512, 0.1512, 0], ["Zr", "4g", 0.3079, 0.6921, 0], ["Cu", "8j", 0.3772, 0.3772, 0.2019], ["In", "4d", 0, 0.5, 0.25]], "relaxed_in": "r²SCAN", "starting_structure": "a calculated one from the Open Quantum Materials Database"}, "ground_state": {"method": "r²SCAN", "program": "dft", "energy_above_hull_meV_per_atom": 0, "magnetic_order": "ferromagnetic", "kind_of_order_is_decided_in_this_method": false}, "notes_on_the_results": {"notes": ["If it's really a metal, free electrons largely hide the infrared lines.", "A separate calculation of its harmonic spectrum, by frozen waves, found no imaginary mode at its own wavevectors.", "The remaining notes are on the crystal's structure and ground state.", "The magnetic order is undecided, since the lowest states are too close to rank with confidence. DFT often gives a metal weak moments that the real one lacks, so this one's may not be real."]}, "run_times": {"this_property": ["r²SCAN relaxation in a fixed cell, 5 runs (20 atoms, 250 k-points, spin-polarised): from 52 s (1 step) to 73 s (3 steps) on 16 vCPUs (AMD EPYC), summing to 5.3 min.", "r²SCAN finite-difference Γ-point phonons with their ground state, 3 runs (20 atoms, 250 k-points, spin-polarised): 32 to 38 min each on 16 vCPUs (Intel Xeon), summing to 1.7 h.", "Together these used 29 vCPU-hours."]}}